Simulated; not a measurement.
{"property": "formation energy and charge levels of a defect in a 2D semiconductor or insulator", "host": "monolayer arsenene (buckled honeycomb)", "formula": "As", "defect": "an adatom of Al", "symbol": "Al_ad", "series": ["Adatoms on monolayer arsenene, with what is put in changing", "Monolayers with Al as an adatom, with the host changing"], "method": "Plane-wave PAW DFT in our DFT code, on a free-standing monolayer that repeats only in its plane, with no symmetry and no vibrations. r²SCAN+rVV10 made 102 rough relaxations in a cell of 32 sites at one k-point, from different sites, remade bonds, random moves and net spins, and from the lowest neutral shapes among 120 relaxations in the learned potential PET-MAD and in another. r²SCAN+rVV10 relaxed the lowest few at each charge in the main cell of 72 sites at Γ, and HSE06, which has no dispersion here, relaxed the lowest few of those, and each charge's shape at the next. r²SCAN+rVV10 also tried HSE06's lowest. rev-vdW-DF2 relaxed only r²SCAN+rVV10's lowest, or failing that HSE06's. Each of these three functionals has its own lattice, which is held. Forces were brought under 0.025 eV/Å. The charges from −2 to +2 were tried. The screened hybrid is a single point on HSE06's structure. It is r²SCAN with a share of exact exchange that follows the sheet's calculated screening, from 8% at short range to 100% at long range. Spin–orbit coupling is only in the values that name it, which are single points with any moment along the normal. Each listed charge's lowest state in the main cell was tested by our DFT code's search for lower electronic states. A charged cell is corrected to a lone defect by our own form of the dielectric-slab correction (after Komsa and others, Phys. Rev. X 4, 031044), with r²SCAN+rVV10's static polarisabilities and the far atoms' potentials.", "lab_check_and_known_error": "This kind missed its lab check for levels, sites and ionisation energies, and passed it for the type of doping. The levels were measured by tunnelling in Mo and W dichalcogenides on substrates, while these sheets are free, and are themselves uncertain by 0.1 to 0.35 eV. With spin–orbit shifts added, HSE06's one-electron levels missed 21 measured depths by 0.30 eV on average (14% of the gap, against a mark of 10%), mostly by being shallower, and ordered 87% of clearly different pairs rightly. Its charge transition levels missed 12 by 0.29 eV (15%), the screened hybrid's by 0.27 (14%), and both ordered only 55% rightly. HSE06 had the measured type of doping in 24 of 26 cases, and the site, shape or spin in 10 of 14, some of them measured on thicker crystals, and two hosts' ionisation energies missed by 3% on average. Before doubtful measurements were set aside those were 25 of 29, 10 of 15 and, for three hosts, 6%. No formation energy was checked against a measurement. In r²SCAN+rVV10, and mostly in Mo and W dichalcogenides, a cell about twice as large moved formation energies and levels by 0.02 eV on average (under 1% of the mean energy or gap), though a shallow carrier's can move by 0.2. In that functional VASP repeated 49 formation energies to 0.02 eV on average (0.7% of their mean size), and 99 levels to under 0.01 eV (0.3% of the gap). In 59 cases from across this kind, a search with three times the starts found an HSE06 state that was over 0.1 eV lower (4% of a typical gap) at 10 of 195 charges, by up to 0.85 eV, though at none in a Mo or W dichalcogenide.", "definitions": "A defect counts as named while its guests stay near their sites and no other atom leaves its own by most of a bond. Other defects of the same atoms, such as swaps, weren't searched in full. Charge transition levels are thermodynamic, between the lowest shapes and spins found at each charge, and include the weakly screened energy of charging a sheet in vacuum. Of the band gaps, only the screened hybrid's and G₀W₀'s have that energy too, so a level just beyond another method's edge (a negative depth) can be inside a free sheet's gap. The screened hybrid's depths can be a few tenths of an eV too large, as its gap is mostly wider than G₀W₀'s and lacks spin–orbit coupling. A substrate or a dielectric would narrow the gap, and make donors and acceptors shallower. A carrier spreads over the cell if its mean weight on the outer half of the atoms is over 60% of that on all. A charge that is only such a carrier isn't counted, and a method that doesn't hold a charge has no value for its levels. A defect that is positive at mid-gap acts as a donor, and one that is negative as an acceptor, while a neutral one may still be a deep trap. There two charges are given where a level lies within 0.1 eV, and a neutral defect's spread carrier counts as given up. The screening length is 2π times the in-plane polarisability. One-electron levels are Kohn–Sham eigenvalues above that method's valence band, aligned by the far atoms with no charge correction. They're among the ten bands on either side of the last filled one, less those that spread over the cell. Without spin or spin–orbit coupling each holds two electrons. HSE06's solid reservoirs have r²SCAN+rVV10's cells, which are scaled to its own minimum unless they hold layers, chains or molecules. In a limit that is rich in one of the host's elements, the monolayer sets the other's, and no further compound is considered. A method in which the monolayer is unstable against its elements has no such limits. Heights count from the bent sheet, and nearest atoms are in Å from the defect's middle, with z along the normal. Moments are Hirshfeld's. A small v is a vacancy.", "notes": ["Al_ad(+1) bends or strains the whole cell, so its energy depends on the cell's size.", "Al_ad(0) is counted, in r²SCAN+rVV10 and the runs that start from it, with another shape. There: One As lies 0.99 Å outwards and 0.72 Å sideways from a site of As, with 1 Al at 2.45 Å and 2 As at 2.48 Å. From it, that site's other neighbours are 1 As at 4.08 Å. One Al lies 0.78 Å beyond the sheet's outer plane of atoms, with 4 As at 2.45, 2.51 and 2.58 (×2) Å. The sheet bends by 0.7 Å across the cell.", "Al_ad(-1) bends or strains the whole cell, so its energy depends on the cell's size.", "In r²SCAN+rVV10 the level to the charge +2 lies well inside the valence band, and isn't listed.", "In HSE06 the level to the charge -2 lies well inside the conduction band, and isn't listed."], "host_values": {"lattice_constants_Å": {"HSE06": [3.566], "r²SCAN+rVV10": [3.562], "rev-vdW-DF2": [3.593]}, "bonds_in_HSE06_Å": {"As–As": [2.47]}, "band_gap_eV": {"HSE06": 2.27, "screened hybrid": 3.08, "r²SCAN+rVV10": 1.92, "rev-vdW-DF2": 1.56, "r²SCAN+rVV10 with spin–orbit coupling": 1.8, "G₀W₀ from r²SCAN, on HSE06's structure": 3.05}, "valence_band_from_the_vacuum_eV": {"HSE06": -5.86, "screened hybrid": -6.29, "r²SCAN+rVV10": -5.67, "rev-vdW-DF2": -5.49, "r²SCAN+rVV10 with spin–orbit coupling": -5.54}, "static_screening_length_in_r²SCAN+rVV10_Å": 25.6}, "formation_energy_when_neutral_eV": {"caution": "Some of these results are doubtful; see the notes after them.", "from fcc Al": {"HSE06": 1.99, "r²SCAN+rVV10": 2.05, "rev-vdW-DF2": 1.82}, "notes_on_the_results": {"caution": ["The defect overlaps its images, so this value depends on the cell's size. In r²SCAN+rVV10 it moves by +0.13 eV from Γ to the zone's boundary. In HSE06 the neutral adatom has moved one of the sheet's atoms 1.3 Å off its site, so this isn't a plain adatom's value. At the charge 0, r²SCAN+rVV10 has another shape or spin than HSE06, and rev-vdW-DF2 starts from that. The defect bends or strains the whole cell, so its energies depend on the cell's size, and a substrate would change them."]}}, "energy_released_as_the_free_neutral_atom_joins_the_sheet_eV": {"HSE06": 1.44, "r²SCAN+rVV10": 1.69, "rev-vdW-DF2": 1.52}, "charge_with_the_Fermi_level_at_mid_gap": {"HSE06": "+1 or 0", "screened hybrid": "+1 or 0", "r²SCAN+rVV10": "+1 or 0", "rev-vdW-DF2": "0"}, "charges_stable_within_the_gap": {"HSE06": [1, 0, -1], "screened hybrid": [1, 0, -1]}, "charge_transition_levels": [{"transition": "(+1/0)", "caution": "Some of these results are doubtful; see the notes after them.", "from_the_vacuum_eV": {"HSE06": -4.7, "screened hybrid": -4.77, "r²SCAN+rVV10": -4.8, "rev-vdW-DF2": -4.89, "r²SCAN+rVV10 with spin–orbit coupling": -4.8}, "above_the_valence_band_eV": {"HSE06": 1.16, "screened hybrid": 1.53, "r²SCAN+rVV10": 0.87, "rev-vdW-DF2": 0.6, "r²SCAN+rVV10 with spin–orbit coupling": 0.75}, "below_the_conduction_band_eV": {"HSE06": 1.11, "screened hybrid": 1.56, "r²SCAN+rVV10": 1.05, "rev-vdW-DF2": 0.96, "r²SCAN+rVV10 with spin–orbit coupling": 1.05}, "notes_on_the_results": {"caution": ["In HSE06 the neutral adatom has moved one of the sheet's atoms 1.3 Å off its site, so this level may join two forms. At the charge 0, r²SCAN+rVV10 has another shape or spin than HSE06, and rev-vdW-DF2 starts from that."]}}, {"transition": "(0/-1)", "caution": "Some of these results are doubtful; see the notes after them.", "from_the_vacuum_eV": {"HSE06": -4.03, "screened hybrid": -4.04, "r²SCAN+rVV10": -4.0, "rev-vdW-DF2": -4.12, "r²SCAN+rVV10 with spin–orbit coupling": -4.0}, "above_the_valence_band_eV": {"HSE06": 1.83, "screened hybrid": 2.25, "r²SCAN+rVV10": 1.67, "rev-vdW-DF2": 1.37, "r²SCAN+rVV10 with spin–orbit coupling": 1.55}, "below_the_conduction_band_eV": {"HSE06": 0.45, "screened hybrid": 0.83, "r²SCAN+rVV10": 0.25, "rev-vdW-DF2": 0.19, "r²SCAN+rVV10 with spin–orbit coupling": 0.25}, "notes_on_the_results": {"caution": ["In HSE06 the neutral adatom has moved one of the sheet's atoms 1.3 Å off its site, so this isn't a plain adatom's value. At the charge 0, r²SCAN+rVV10 has another shape or spin than HSE06, and rev-vdW-DF2 starts from that."]}}], "agreement_of_the_methods": "HSE06, r²SCAN+rVV10 and rev-vdW-DF2 agree on the sign of the formation energy from the elements, and span 0.23 eV, or 11% of the largest. HSE06, screened hybrid, r²SCAN+rVV10 and rev-vdW-DF2 agree on its charge at mid-gap, though a level lies close to there. From the vacuum, the 4 functionals' (+1/0) levels span 0.19 eV, or 8% of HSE06's gap. From the vacuum, the 4 functionals' (0/-1) levels span 0.12 eV, or 5% of HSE06's gap.", "states": [{"charge": 1, "method": "HSE06", "net_spin_μB": 0, "structure": "One Al lies 0.09 Å beyond the sheet's outer plane of atoms, in a hollow, with 4 As at 2.37, 2.43 (×2) and 2.49 Å. Of the host's atoms, these have drawn apart: As–As from 2.47 to 4.39 Å. The sheet bends by 0.8 Å across the cell.", "Bader_charges_e": ["Al +1.94"], "one_electron_levels_in_the_gap_eV": {"HSE06": ["1.80: empty, 92% on As, 8% on Al", "1.89: empty, 91% on As, 9% on Al"], "r²SCAN+rVV10 with spin–orbit coupling": ["1.31 (×2): empty", "1.42 (×2): empty"]}, "charge_correction_eV": 0.74, "nearest_atoms": ["Al 0.00 0.00 0.43", "As -1.79 1.03 1.60", "As 0.40 -2.20 -0.53", "As 2.11 0.76 -0.53", "As 0.36 -0.21 -2.02", "As -3.19 -0.06 -0.16", "As -1.54 2.80 -0.16"], "next_states_found": [{"higher_by_eV": {"HSE06": 0.03}, "net_spin_μB": 0, "structure": "One Al lies 1.94 Å beyond the sheet's outer plane of atoms, in line with a site of As on the sheet's far side along the normal, with 3 As at 2.89 Å. The sheet bends by 0.3 Å across the cell."}]}, {"charge": 0, "method": "HSE06", "net_spin_μB": 1, "structure": "One As lies 1.03 Å outwards and 0.85 Å sideways from a site of As, with 1 Al at 2.38 Å and 2 As at 2.45 and 2.54 Å. From it, that site's other neighbours are 1 As at 4.17 Å. One Al lies 0.50 Å beyond the sheet's outer plane of atoms, in a hollow, with 5 As at 2.38, 2.43, 2.47 and 2.70 (×2) Å. Of the host's atoms, these have drawn apart: As–As from 2.47 to 3.48 Å. The sheet bends by 0.9 Å across the cell.", "largest_moments_μB": ["As 0.63"], "Bader_charges_e": ["As -0.57", "Al +1.88"], "one_electron_levels_in_the_gap_eV": {"HSE06": ["1.57: down, empty, 96% on As"], "r²SCAN+rVV10 with spin–orbit coupling": ["0.89: filled", "1.49: empty", "1.57: empty"]}, "nearest_atoms": ["As -1.02 0.14 2.34", "Al 1.22 -0.05 1.52", "As -0.42 1.87 0.57", "As -1.99 -1.07 0.45", "As 1.65 -1.16 -0.59", "As 1.80 2.35 1.66", "As 3.69 -0.23 0.46", "As 1.72 -3.14 0.89", "As -4.07 -0.14 1.37", "As -2.19 3.23 1.60", "As 3.19 2.03 -0.36", "As -2.03 -3.34 1.42"], "next_states_found": [{"higher_by_eV": {"HSE06": 0.01}, "net_spin_μB": 1, "structure": "One As lies 1.00 Å outwards and 0.72 Å sideways from a site of As, with 1 Al at 2.43 Å and 2 As at 2.46 and 2.49 Å. From it, that site's other neighbours are 1 As at 4.17 Å. One Al lies 0.65 Å beyond the sheet's outer plane of atoms, with 4 As at 2.43, 2.49, 2.56 and 2.63 Å. The sheet bends by 0.8 Å across the cell."}, {"higher_by_eV": {"HSE06": 0.01}, "net_spin_μB": 1, "structure": "One As lies 1.53 Å outwards and 0.23 Å sideways from a site of As, with 2 As at 2.47 and 2.50 Å and 1 Al at 2.52 Å. From it, that site's other neighbours are 1 As at 4.42 Å. One As lies 1.65 Å inwards and 0.05 Å sideways from a site of As, with 1 Al at 2.41 Å and 3 As at 2.50 (×2) and 2.70 Å. One Al lies 0.85 Å inwards and 0.30 Å sideways from a site of As, with 4 As at 2.41 (×2), 2.43 and 2.52 Å. Those two sites are 2.47 Å apart. The sheet bends by 0.8 Å across the cell."}]}, {"charge": -1, "method": "HSE06", "net_spin_μB": 0, "structure": "One As lies 0.79 Å outwards and 0.64 Å sideways from a site of As, with 1 Al at 2.45 Å and 2 As at 2.46 and 2.51 Å. From it, that site's other neighbours are 1 As at 3.79 Å. One As lies 1.07 Å outwards and 0.95 Å sideways from a site of As, with 1 Al at 2.38 Å and 2 As at 2.45 and 2.56 Å. From it, that site's other neighbours are 1 As at 4.13 Å. One Al lies 0.60 Å outwards and 1.38 Å sideways from a site of As, with 5 As at 2.38, 2.42, 2.45, 2.68 and 2.75 Å. Those two sites are 3.57 Å apart, in one plane of atoms. The sheet bends by 0.9 Å across the cell.", "Bader_charges_e": ["As -0.52", "As -0.62", "Al +1.85"], "one_electron_levels_in_the_gap_eV": {"HSE06": ["1.13: filled, 99% on As"], "r²SCAN+rVV10 with spin–orbit coupling": ["0.94 (×2): filled"]}, "charge_correction_eV": 0.7, "nearest_atoms": ["As 1.37 1.76 1.92", "As -1.52 -0.43 2.47", "Al 0.76 -0.61 1.81", "As 2.73 1.40 -0.09", "As -2.37 -1.67 0.55", "As -0.79 1.29 0.72", "As 1.28 -1.78 -0.25", "As 1.12 4.56 -0.61", "As 3.32 -0.85 0.80", "As -4.50 -0.76 1.38", "As 1.32 -3.83 1.11", "As -2.63 2.64 1.62", "As 2.88 5.39 0.85", "As -0.52 5.44 0.96", "As 4.81 2.36 0.87", "As -2.46 -3.95 1.50"]}], "lowest_neutral_shapes_of_the_search": [{"method": "r²SCAN+rVV10, roughly, in the small cell", "above_the_lowest_eV": 0.0, "net_spin_μB": 1, "structure": "One As lies 0.98 Å outwards and 0.79 Å sideways from a site of As, with 1 Al at 2.42 Å and 2 As at 2.46 and 2.51 Å. From it, that site's other neighbours are 1 As at 4.08 Å. One Al lies 0.69 Å beyond the sheet's outer plane of atoms, in a hollow, with 4 As at 2.42, 2.49, 2.55 and 2.61 Å. The sheet bends by 0.4 Å across the cell."}, {"method": "r²SCAN+rVV10, roughly, in the small cell", "above_the_lowest_eV": 0.2, "net_spin_μB": 1, "structure": "One Al lies 1.83 Å beyond the sheet's outer plane of atoms, in line with a site of As on the sheet's far side along the normal, with 2 As at 2.70 and 2.72 Å."}, {"method": "r²SCAN+rVV10, roughly, in the small cell", "above_the_lowest_eV": 0.37, "net_spin_μB": 1, "structure": "One Al lies 2.01 Å beyond the sheet's outer plane of atoms, in a hollow, with 3 As at 2.77 and 2.97 (×2) Å."}, {"method": "r²SCAN+rVV10, roughly, in the small cell", "above_the_lowest_eV": 0.9, "net_spin_μB": 1, "structure": "One As lies 1.90 Å inwards and 0.13 Å sideways from a site of As, with 3 As at 2.53 and 2.57 (×2) Å and 1 Al at 2.59 Å. One Al lies 0.55 Å outwards and 0.67 Å sideways from a site of As, with 1 As at 2.59 Å. The sheet bends by 0.4 Å across the cell."}], "run_times": ["r²SCAN+rVV10 single point in our DFT code (32 atoms): 14 s on 4 vCPUs (AMD EPYC).", "r²SCAN+rVV10 rough relaxations of the search, up to eight in turn, in our DFT code, 19 runs (33 atoms): 46 to 5,799 s each on 4 vCPUs (AMD EPYC 9755).", "relaxations with a learned potential, and not DFT (33 atoms): 5 s on one shared H100.", "relaxations with the learned potential PET-MAD, and not DFT (33 atoms): 64 s on 16 vCPUs (AMD EPYC).", "r²SCAN+rVV10 single point in our DFT code, 6 runs (72 to 73 atoms): 25 to 122 s each on 16 vCPUs (AMD EPYC, AMD EPYC 9755, Intel Xeon, Intel Xeon 6975P-C).", "r²SCAN+rVV10 relaxation in our DFT code, 18 runs (73 atoms): 85 to 1,422 s each on 16 vCPUs (AMD EPYC 9755, Intel Xeon 6975P-C, Intel Xeon Platinum 8124M, Intel Xeon Platinum 8259CL, Intel Xeon Platinum 8488C).", "HSE06 single point in our DFT code (72 atoms): 18 s on one H200.", "HSE06 relaxation in our DFT code, 16 runs (73 atoms): 12 to 36 s each on one H100.", "HSE06 search for a lower electronic state in our DFT code, 6 runs (73 atoms): 23 to 30 s each on one H100.", "r²SCAN+rVV10 search for a lower electronic state in our DFT code, 7 runs (73 atoms): 165 to 255 s each on 16 vCPUs (AMD EPYC 9755, Intel Xeon 6975P-C).", "screened hybrid single point in our DFT code (72 atoms): 23 s on one H200.", "screened hybrid single point with a search for a lower electronic state in our DFT code, 4 runs (73 atoms): 30 to 67 s each on one H100.", "rev-vdW-DF2 single point in our DFT code (72 atoms): 17 s on 16 vCPUs (AMD EPYC).", "rev-vdW-DF2 relaxation with a search for a lower electronic state in our DFT code, 4 runs (73 atoms): 112 to 248 s each on 16 vCPUs (AMD EPYC 9755).", "r²SCAN+rVV10 spin–orbit single point in our DFT code (72 atoms): 10 s on one H200.", "r²SCAN+rVV10 spin–orbit single point with a search for a lower electronic state in our DFT code, 4 runs (73 atoms): 10 to 24 s each on one H100."]}